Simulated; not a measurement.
{"material": "amorphous Ge₂₃As₁₈Sb₁₈Se₄₁", "nominal_atomic_percent": {"As": 18.0, "Ge": 23.0, "Sb": 18.0, "Se": 41.0}, "how_its_cells_were_made": "A learned potential (a NEP) cooled 6 melts of about 100 atoms (starting temperature 1200 K) at 0.7 K/ps, under 0.3 GPa, and another, PET-MAD, annealed them. VASP, in r²SCAN+rVV10 without spin, then relaxed each glass's atoms and volume at 0 K. The melts were cooled under a load, which was chosen to bring six trial glasses near their measured densities. So fast a quench leaves more disorder than a real glass has, and the composition may really crystallise or unmix.", "cell": "Number 4 of 6. One cell's values scatter about the glass's.", "atoms_in_the_cell": {"As": 18, "Ge": 23, "Sb": 18, "Se": 41}, "structure": {"method": "A learned potential's quench, last relaxed in r²SCAN+rVV10 by our DFT code.", "cubic_cell_side_angstrom": 14.207, "positions_angstrom": {"As": [[0.41, 7.54, 5.34], [3.89, 4.42, 11.34], [5.21, 3.43, 5.18], [6.75, 10.96, 12.32], [2.58, 10.12, 11.66], [8.04, 3.71, 2.88], [7.83, 6.83, 4.93], [5.09, 3.79, 1.32], [4.93, 0.2, 14.17], [5.31, 9.97, 4.52], [3.65, 8.25, 10.48], [6.72, 5.15, 8.33], [5.93, 4.91, 3.36], [1.46, 4.67, 11.1], [11.71, 5.21, 11.47], [3.81, 12.37, 13.4], [3.74, 12.88, 10.96], [6.62, 1.91, 1.84]], "Ge": [[7.44, 1.07, 7.52], [0.5, 8.21, 3.0], [0.18, 2.05, 4.34], [5.64, 1.28, 4.01], [10.11, 3.37, 11.9], [1.46, 13.71, 10.84], [6.29, 12.14, 5.94], [6.97, 8.58, 3.44], [9.87, 5.3, 8.66], [1.65, 2.68, 7.93], [2.18, 10.87, 1.59], [0.27, 10.19, 10.81], [8.63, 4.66, 0.68], [10.1, 7.76, 5.32], [7.11, 12.18, 10.18], [0.35, 7.57, 13.69], [8.82, 9.91, 7.77], [7.76, 6.97, 0.1], [4.46, 4.37, 8.95], [8.97, 9.67, 2.46], [6.35, 7.17, 6.93], [10.54, 13.05, 2.12], [11.42, 1.91, 9.17]], "Sb": [[9.21, 9.93, 11.95], [4.67, 11.52, 2.41], [10.52, 12.42, 12.61], [10.62, 1.18, 4.99], [7.75, 13.27, 13.41], [2.69, 6.18, 4.74], [7.58, 3.59, 6.38], [3.58, 13.73, 3.97], [2.57, 0.8, 1.5], [12.06, 2.32, 0.65], [2.62, 8.93, 14.01], [13.43, 5.18, 5.63], [4.0, 8.29, 6.22], [0.58, 12.94, 6.69], [4.33, 1.23, 11.77], [4.43, 6.68, 12.61], [1.46, 7.01, 9.7], [14.05, 9.7, 8.17]], "Se": [[4.05, 2.08, 8.44], [11.89, 11.93, 0.57], [6.96, 6.97, 12.06], [10.03, 6.69, 10.72], [10.96, 5.55, 5.02], [12.62, 11.72, 7.34], [2.2, 2.17, 5.54], [12.33, 4.46, 9.17], [11.01, 4.77, 0.58], [10.98, 9.33, 3.72], [1.5, 12.59, 0.09], [8.01, 3.29, 13.02], [7.55, 0.25, 5.1], [8.57, 11.16, 5.83], [9.89, 1.07, 1.49], [13.11, 7.5, 1.38], [0.88, 5.23, 13.38], [7.5, 0.17, 10.99], [13.72, 12.4, 11.37], [12.92, 1.65, 6.19], [0.63, 0.43, 8.75], [7.11, 8.62, 8.72], [11.38, 13.0, 4.32], [9.93, 0.51, 7.43], [2.89, 3.39, 2.11], [9.39, 11.51, 9.49], [0.47, 10.6, 3.21], [5.63, 12.22, 8.32], [2.05, 11.04, 7.76], [2.64, 7.41, 2.38], [11.65, 1.58, 12.35], [10.73, 8.47, 7.5], [13.86, 4.13, 3.3], [9.55, 8.61, 0.31], [2.76, 5.7, 7.82], [8.37, 11.96, 2.1], [1.66, 1.43, 12.2], [14.2, 0.41, 2.7], [5.95, 7.76, 1.41], [9.17, 2.96, 9.72], [13.21, 8.4, 11.88]]}}, "density": {"method": "The volume that VASP's r²SCAN+rVV10 gave after the learned potential's quench.", "known_error": "It was about 4% under the measured density in 32 chalcogenide glasses and films.", "g_per_cm3": 4.89}, "thermal_conductivity": {"method": "Calculated by the harmonic theory of Allen and Feldman, in r²SCAN+rVV10 without spin, by our plane-wave PAW DFT code. That relaxed the cell's atoms again at its volume, to 0.003 eV/Å, and found its force constants by perturbation theory, at 300 eV and Γ. They were interpolated to 4×4×4 wavevectors, with the long-ranged forces of the Born charges. A mode's diffusivity sums its couplings to the others by the heat flux, and we gave that sum's delta function a Gaussian's standard deviation of 0.41 meV, which is four spacings of the lower half of the modes. The modes have Bose–Einstein statistics, and the structure is frozen at every temperature. Anharmonicity, the long free paths of sound waves, any electrons' heat and a film's interfaces are left out.", "known_error": "It usually reads low, and it failed its check on changes. For about 35 chalcogenide glasses and films at room temperature, it gave a median of about 0.75 of the measured value, and 0.6 to 1.15 for eight in ten. Most bulk selenides read about 0.7, as did Ge₂Sb₂Te₅, the best-measured film, while one laboratory's films and two Te-rich glasses mostly read high. It followed the changes among bulk Ge–Ga–Se glasses, but among like tellurides it did worse than assuming none. Other temperatures are unchecked, and many such glasses soften or crystallise below 600 K.", "at_300_k_w_per_m_k": 0.152, "along_x_y_and_z_at_300_k_w_per_m_k": [0.124, 0.167, 0.167], "by_temperature_w_per_m_k": {"100 K": 0.137, "150 K": 0.146, "200 K": 0.15, "250 K": 0.151, "300 K": 0.152, "400 K": 0.154, "500 K": 0.154, "600 K": 0.154}}, "dielectric_response": {"method": "Perturbation theory in r²SCAN+rVV10 by our DFT code, on one shifted k-point, with the ions' part from the harmonic modes at Γ. One soft mode can dominate that part in a cell.", "known_error": "These weren't checked against measurements, and defect levels in a quenched cell's gap can inflate them. In 99 chalcogenide cells the electronic constant was a median 6% above that of a method in VASP, and the static one 9%. In this cell, the program warned that the k-points may be too few for this response.", "electronic_dielectric_constant": 11.5, "static_dielectric_constant": 19.3, "mean_born_charges_e": {"As": -0.3, "Ge": 2.17, "Sb": 1.71, "Se": -1.84}}, "run_times": ["r²SCAN+rVV10 relaxation, perturbation theory with a field and Allen–Feldman sums in our DFT code (100 atoms): 948 s on 16 vCPUs (AMD EPYC)."]}